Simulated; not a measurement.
{"formula": "Sr2Si2Se5", "space_group": "P2_1/c", "property": "point defect", "of": {"defect": "N on Se's site", "site": ["Se", "4e", 0.0937, 0.0845, 0.9386]}, "method": {"name": "HSE06 supercell at one k-point, with the atoms held where r²SCAN+rVV10 left them after a search in PBEsol, and corrected for its size", "program": "VASP 6.6.1, with our DFT code for the band gap and the permittivities, and pydefect 0.10.1 for the correction", "known_error": "Only two deep acceptors' levels were checked, which were 0.06 and 0.13 eV deeper than measured; it binds localised holes less deeply than our study in r²SCAN, by up to 2 eV in the widest gaps."}, "notes": ["Charges from +1 to −1 were calculated, in a supercell of 72 atoms whose images lie 12.0 Å apart. There, at one mean-value k-point, away from Γ, VASP relaxed eleven defect structures with PBEsol, and then, with r²SCAN+rVV10, the best at each charge that the defect held. A relaxation stops, often at its first step in the second functional, once it is predicted to gain under 4 meV more in the first or 8 meV in the second, and that gain is counted. One that runs out of steps may have up to 50 meV left. The size correction (after Kumagai and Oba) uses a static permittivity of 10.3 to 12.6 by axis. Of three sites it is on the one that is lowest at a charge of −1, by 1.31 and 1.42 eV in PBEsol. Its other charges were started only there, and on another site its levels may differ. Of the five sites that Se has, only three were calculated.", "Only the nearest neighbours are listed, so longer bonds may be left out.", "The remaining notes are on the crystal's structure and ground state.", "The gap in r²SCAN+rVV10 is typically 20 to 30% too narrow, by our tests."], "caution": "Some of these results are doubtful; see the notes after them.", "structure": {"cell": {"a": 8.367, "b": 12.18, "c": 12.033, "beta": 130.97}, "sites": [["Sr", "4e", 0.0165, 0.1614, 0.4681], ["Sr", "4e", 0.4546, 0.6987, 0.521], ["Si", "4e", 0.161, 0.0507, 0.1583], ["Si", "4e", 0.49, 0.0174, 0.6911], ["Se", "4e", 0.0735, 0.2001, 0.2193], ["Se", "4e", 0.0937, 0.0845, 0.9386], ["Se", "4e", 0.2602, 0.5557, 0.9646], ["Se", "4e", 0.3311, 0.5086, 0.2872], ["Se", "4e", 0.4732, 0.7055, 0.7935]], "relaxed_in": "r²SCAN+rVV10", "starting_structure": "a guess, made by putting other elements into another crystal's structure, and relaxing or resizing it with learned potentials"}, "values": {"host_band_gap_eV": 2.85, "stable_charges": [0, -1], "further_charges_may_be_stable": true, "transition_levels": [{"charges": "0/-1", "above_valence_band_eV": null, "below_conduction_band_eV": null}]}, "ground_state": {"method": "r²SCAN+rVV10", "program": "our DFT code", "energy_above_hull_meV_per_atom": 0, "magnetic_order": "none"}, "notes_on_the_results": {"notes": ["VASP then ran HSE06 on three of the defect's structures and on the perfect cell, with the atoms held. Those are the states that were stable in r²SCAN or might become so, and the hybrid hasn't tested any other charge. The valence-band top is the perfect cell's highest level, moved by r²SCAN's step from its k-point to the true top, and the gap of 2.8 eV is HSE06's by our DFT code.", "As the Fermi level rises through the gap, the defect's charge goes from 0 to −1. (0/−1) isn't settled: at a charge of 0, the study in r²SCAN, with self-interaction taken out, traps its hole, and the hybrid binds it less than that study does, and by under 0.6 eV if at all, on a structure from that study. It isn't known whether the defect can turn positive.", "Counting from the valence-band top, the study from r²SCAN+rVV10's energies, in the same gap, has (0/−1) at 0.54 eV. That study's energy at a charge of 0 isn't plain r²SCAN's, whose self-interaction tends to spread a carrier. The trapped hole's energy is taken from its orbital, as calculated in the same structure without that carrier.", "At a charge of −1, it has 2 Si at 1.71 Å, where Se had 2 Si at 2.31 to 2.35 Å, and lies 0.7 Å off the site.", "With self-interaction taken out, the study in r²SCAN traps a hole 0.54 eV from the valence-band top, at a charge of 0. Methods can differ by half an eV or more on such a carrier, even on one structure.", "These further numbers aren't settled. A state at a charge of 0 isn't counted, since a carrier is bound less than in r²SCAN with its self-interaction taken out. If it is counted, then by HSE06's own states, at 0 and −1, (0/−1) lies 0.30 eV above the valence-band top. The energy of so spread a hole depends on the cell. At its one k-point, the perfect crystal's highest filled level lies 0.07 eV below the valence-band top, and the hole gains up to 0.07 eV by exchange with itself.", "No starting structure put a second hole into the first one's distortion, so a state with two may lie lower than any here, which would deepen its level or add one.", "HSE06 often makes so wide a gap too narrow, by a few tenths of an eV or, in the widest, by over 2 eV, so levels may lie further from one edge or both than is given, and one just inside the true gap may be missed."]}, "run_times": {"this_property": ["Our DFT code, r²SCAN single point (36 atoms, 12 k-points): 27 s on 4 vCPUs (AMD EPYC).", "Our DFT code, r²SCAN single point (36 atoms, 54 k-points): 24 s on 16 vCPUs (AMD EPYC).", "Our DFT code, r²SCAN single point with band energies, 4 runs (36 atoms): from 17 s (12 k-points, bands at 15 k-points) to 50 s (12 k-points, bands at 55 k-points) on 16 vCPUs, summing to 2.3 min.", "Our DFT code, HSE06 single point with band energies (36 atoms, 8 k-points, bands at 6 k-points): 12 min on 32 vCPUs (Intel Xeon).", "Our DFT code, r²SCAN DFPT Γ-point phonons, permittivity and Born charges with their ground state (36 atoms, 24 k-points, further k-points of its own for the field's response): 7.5 min on 16 vCPUs (Intel Xeon).", "pydefect, finite-size charge corrections, 27 runs: 2 to 4 s each on 4 vCPUs, summing to 63 s.", "Its runs, timed or not, include those on the perfect crystal, and the semilocal search for the defect's structures."]}}